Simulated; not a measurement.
{"formula": "TiZn3", "space_group": "Pm-3m", "property": "Raman spectrum", "method": {"name": "harmonic modes at Γ, from force constants by displacements in r²SCAN", "program": "The DFT code, with our own scripts for the modes and their symmetries", "known_error": "In our tests on 8 metals, half of 23 measured Raman lines were met within 2.1%, but three were 13 to 15% off."}, "notes": ["Scattering by magnons is left out.", "The k-points can move a metal's low modes far: in our tests a denser mesh raised one by half in one metal, and made a large imaginary one real in another."], "caution": "The crystal's structure or ground state is in some doubt; see the notes after the results.", "values": {"lines_allowed_by_symmetry": 0, "strongest_line_cm-1": null, "strongest_line_percent_of_area": null, "strongest_line_efficiency_1e-9_per_cm_per_sr": 0, "total_efficiency_1e-9_per_cm_per_sr": 0, "lines": [], "optical_modes_by_where_symmetry_allows_them": {"infrared": "2T1u", "neither Raman nor infrared": "T2u"}}, "structure": {"cell": {"a": 3.878}, "sites": [["Ti", "1a", 0, 0, 0], ["Zn", "3c", 0, 0.5, 0.5]], "relaxed_in": "r²SCAN", "starting_structure": "a measured one from the Crystallography Open Database"}, "ground_state": {"method": "r²SCAN", "program": "dft", "energy_above_hull_meV_per_atom": 1, "magnetic_order": "antiferromagnetic"}, "notes_on_the_results": {"notes": ["There is no first-order Raman line. Weaker scattering by pairs of phonons isn't calculated.", "A separate calculation of its harmonic spectrum, by frozen waves, found no imaginary mode at its own wavevectors.", "The remaining notes are on the crystal's structure and ground state.", "Only some starts reach its moments, and DFT often gives such a metal moments that the real one lacks, so this one's may not be real."]}, "run_times": {"this_property": ["r²SCAN finite-difference Γ-point phonons with their ground state (8 atoms, 9×9×9 k-mesh, spin-polarised): 2.6 min on 16 vCPUs (Intel Xeon)."]}}